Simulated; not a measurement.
{"formula": "MoCo8", "space_group": "I4/mmm", "property": "electric field gradients and quadrupole couplings", "method": {"name": "r²SCAN", "program": "dft", "known_error": "In our tests on 74 crystals, none a known magnet or with a U, 83 quadrupole couplings lay typically 10% from the measured ones, but small ones can be far off, and in four salts with nearly degenerate d orbitals Fe's Mössbauer splittings were mostly 1.6 to 3 times too large."}, "notes": ["The gradients are for atoms at rest. Vzz is the tensor's principal value of largest size. A coupling is the size of eQVzz/h, for the isotope's tabulated quadrupole moment Q (Stone, IAEA, INDC(NDS)-0833, 2021). A site's number counts its element's sites in the structure's order.", "The gradients are those of the magnetic state, whose order, uneven filling of the orbitals or slight distortion can give a site a gradient or an asymmetry that the structure's symmetry forbids. Where it makes a site's atoms differ, the largest is given. An NQR line leaves out the hyperfine field of that order, which would split it.", "The remaining notes are on the crystal's structure and ground state.", "r²SCAN puts the magnetic metals Cr, Fe and Co too low in energy beside many of their compounds, so one that has been made can seem unstable, most of all where that element is among its competing phases.", "r²SCAN can give a metal moments that are too large, or that the real one lacks, and can choose the wrong order."], "caution": "Some of these results are doubtful; see the notes after them.", "structure": {"cell": {"a": 7.566, "c": 3.562}, "sites": [["Mo", "2a", 0, 0, 0], ["Co", "8h", 0.3289, 0.3289, 0], ["Co", "8i", 0.3388, 0, 0]], "relaxed_in": "r²SCAN", "starting_structure": "a calculated one from the Alexandria database"}, "values": {"sites": {"Mo": {"Vzz_1e21_V_per_m2": -4.28, "asymmetry": 0.0, "isotope": "95Mo", "quadrupole_coupling_size_MHz": 2.28, "highest_NQR_line_MHz": 0.684}, "Co1": {"Vzz_1e21_V_per_m2": 0.98, "asymmetry": 0.86, "Vzz_axis": "along c", "isotope": "59Co", "quadrupole_coupling_size_MHz": 9.94, "highest_NQR_line_MHz": 1.96}, "Co2": {"Vzz_1e21_V_per_m2": 0.3, "asymmetry": 0.88, "Vzz_axis": "at right angles to c (towards a neighbouring Co)", "isotope": "59Co", "quadrupole_coupling_size_MHz": 3.02, "highest_NQR_line_MHz": 0.594}}}, "ground_state": {"method": "r²SCAN", "program": "dft", "energy_above_hull_meV_per_atom": 143, "magnetic_order": "ferromagnetic"}, "notes_on_the_results": {"notes": ["By Löwdin's projections, Co1's d orbitals hold 7.75 electrons, and dxy + dx²−y² − (dxz + dyz)/2 − dz² is +0.02, with z along the axis of Vzz; Co2's d orbitals hold 7.76 electrons, and dxy + dx²−y² − (dxz + dyz)/2 − dz² is +0.02, with z along the axis of Vzz. These counts move charge from anions to cations, so they compare only between sites with like neighbours, and to about 0.03 electron. A positive imbalance makes Vzz more positive, but uneven p orbitals, which aren't counted, often outweigh it.", "At Mo, a coarser mesh of k-points may change the gradient by up to a quarter, or by 0.04 × 10²¹ V/m² where it is small.", "Where the asymmetry is near 1, Vzz's sign and axis say little."]}, "run_times": {"this_property": ["r²SCAN single point with electric field gradients, 2 runs (9 atoms, spin-polarised): 2.5 min (2,187 k-points) and 3.2 min (3,993 k-points) on 16 vCPUs (Intel Xeon).", "r²SCAN single point (9 atoms, 1,029 k-points, spin-polarised): 4.2 min on 4 vCPUs (Intel Xeon).", "Together these used 1.8 vCPU-hours."]}}